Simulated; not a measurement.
{"material": "amorphous SiO₂/largely crystalline HfO₂ with an oxide layer of Lu", "family": "dipole layers between amorphous silica and largely crystalline hafnia", "design": {"dopant": "Lu", "codopant": null, "share": 50}, "added_cations_1e14_per_cm2": {"Lu": 7.26}, "method": "Learned potentials made this structure. NEP89 quenched the two films, and PET-MAD relaxed them, and then, with every mass set to 25 u, melted the middle of the stack at 5000 K, held it at 3200 K for 4.5 ps, cooled it to 1400 K in 9 ps and then to 100 K, and relaxed it. r²SCAN at 500 eV (PAW, Γ point, dipole correction) then relaxed it for up to 12 steps, towards 0.12 eV/Å. Atoms tagged 0 stayed where the potentials put them, and those tagged 2 moved as one body. The undoped stacks' and crystalline oxides' values were calculated beforehand in the DFT code, with the same PAW files. A threshold shift is the vacuum step of a blank, which is the same stack with a layer of HfO₂, less this stack's.", "check_against_measurements": "This method missed its check: for six elements, differences between mean shifts were 0.32 V off, where 0.25 was allowed and predicting no change gives 0.44. That supports a large change's direction, and not its size. The other quantities are unchecked. No measured shift was compared for Lu.", "limits": "There is no silicon channel, gate metal or fixed charge, and the layer was put at the interface by hand. The potentials have no explicit long-range electrostatics. PET-MAD's energies favour large dipoles more than r²SCAN's do, so it probably exaggerates differences between layers. The slab's free faces can set its gap. The melt's height is fixed by an assumed volume for each oxide, which the added thickness mostly repeats.", "note": "This is one small glass. Its step scatters from glass to glass by 0.6 to 1.2 V, depending on the layer, so only the mean of many is a prediction. A state's shares are as the DFT code divides it among the atoms, and another division would give other shares.", "zero_of_the_shifts": "The blank only adds HfO₂ to HfO₂, which should shift nothing, yet its vacuum step lies 0.26 ± 0.05 V from that of the stack with no layer, for an unknown cause. So the zero of these shifts is unsure by about that much, and those from the blank were mostly more negative than the measured ones. This layer's mean shift is negative from the blank and positive from the stack with no layer, so the calculation doesn't show which way it moves a threshold.", "threshold_shift_of_all_cells_V": {"mean": -0.252, "standard_error": 0.076, "cells": 128, "mean_from_the_stack_with_no_layer": 0.013}, "r2SCAN": {"vacuum_step_hafnia_less_silica_eV": -1.165, "slab_gap_eV": 4.055, "highest_filled_state_shares": {"O": 0.93, "Si": 0.0, "Hf": 0.04, "Lu": 0.04}, "lowest_empty_state_shares": {"O": 0.45, "Si": 0.0, "Hf": 0.54, "Lu": 0.0}, "threshold_shift_V": 0.149, "largest_force_left_eV_per_angstrom": 0.116, "dopants": {"Lu": {"effective_coordination_number": 5.11, "oxygen_bond_angstrom": 2.201, "share_of_its_oxygens_on_Si": 0.58, "share_of_its_oxygens_on_Hf": 0.55}}, "Si_O_Si_bridges": 39, "oxygens_on_one_Si": 18, "O_O_bonds": 0}, "structure_from_the_learned_potentials": {"cell_angstrom": [10.5, 10.5, 29.0], "elements": "O Si O O O Si Si Si Si O O Si O O O O Si O O O O O O Si O Si O O O O O Si O O O O Si O O Si O O Si O Si Si O O O Si Si Si Si O Si Si O Si O O O Si Si O O O O O O O O O O Hf O O O Hf Hf Hf O O O Hf O O O O Hf Hf Hf Hf O Hf Hf O O O O O Hf Hf O O O Hf Hf Hf O O O O O O O Hf O O O O O O O Hf O O Hf Hf Hf O O Hf O O O O Hf O O O O O O Hf O Lu Lu Lu O Lu O O O O O Lu Lu O O Lu O O Lu O", "tags": "10011101111111000001100011010111011110101011100001010001110100000111000122221112212121111111212211222121222122221112111221121212211122112211221211111111111111111111", "positions_angstrom": [[4.718, 0.521, 11.415], [4.524, 10.298, 5.793], [1.972, 4.996, 6.339], [3.226, 0.288, 9.458], [1.514, 3.945, 10.47], [3.825, 9.974, 15.207], [3.104, 3.962, 6.91], [1.442, 6.309, 14.263], [4.878, 9.313, 11.253], [9.808, 2.008, 11.052], [9.211, 7.09, 10.448], [2.696, 1.268, 13.245], [5.168, 0.362, 15.482], [7.41, 2.59, 10.004], [4.598, 0.019, 7.431], [3.506, 0.895, 5.13], [0.924, 6.164, 6.805], [7.426, 4.479, 6.186], [9.435, 8.549, 8.503], [3.901, 2.944, 10.271], [7.625, 0.737, 11.975], [1.912, 10.171, 6.735], [0.801, 6.593, 8.374], [9.848, 1.529, 6.138], [1.299, 1.581, 13.912], [8.593, 5.96, 11.547], [3.828, 8.836, 5.569], [9.566, 2.586, 13.894], [4.62, 3.964, 6.242], [2.037, 6.869, 12.843], [3.208, 5.871, 10.634], [10.437, 7.502, 9.42], [3.237, 8.404, 8.088], [6.78, 2.901, 13.492], [6.102, 9.047, 12.193], [4.912, 5.743, 14.769], [3.533, 1.4, 10.597], [7.57, 10.186, 7.387], [8.097, 7.038, 12.703], [2.565, 8.672, 6.613], [3.935, 2.298, 13.512], [9.697, 3.078, 6.544], [8.051, 2.857, 14.442], [3.885, 4.171, 17.988], [4.165, 6.92, 15.586], [2.15, 1.126, 6.013], [9.974, 0.565, 7.451], [9.91, 5.659, 6.421], [6.497, 2.114, 6.774], [2.946, 4.349, 9.957], [7.138, 0.727, 6.203], [8.367, 1.498, 10.745], [8.919, 4.444, 6.892], [8.658, 4.427, 8.511], [4.135, 9.626, 8.716], [7.357, 4.128, 9.45], [5.311, 9.13, 9.677], [2.471, 7.184, 11.303], [6.092, 4.233, 8.389], [2.303, 1.373, 11.658], [2.488, 2.455, 6.909], [8.942, 10.105, 8.269], [6.124, 3.7, 6.845], [1.508, 7.546, 6.131], [8.492, 1.073, 5.358], [7.392, 5.21, 10.671], [8.574, 0.075, 9.801], [1.165, 7.815, 10.48], [3.309, 4.565, 8.375], [6.03, 0.002, 5.257], [0.724, 1.404, 5.28], [3.54, 8.428, 11.406], [3.576, 2.599, 22.052], [5.326, 3.716, 22.333], [0.08, 5.126, 21.851], [5.32, 5.087, 23.802], [3.621, 8.826, 18.387], [7.299, 0.086, 19.683], [7.017, 5.136, 19.768], [7.079, 1.133, 23.443], [7.077, 10.376, 21.861], [3.964, 1.295, 18.385], [1.825, 10.337, 23.815], [5.379, 2.821, 17.978], [7.074, 7.85, 22.044], [6.691, 1.186, 18.076], [8.909, 1.206, 19.762], [0.155, 1.518, 16.487], [10.459, 0.006, 19.769], [3.434, 10.361, 19.689], [8.831, 8.023, 17.914], [1.99, 1.437, 17.222], [3.565, 5.127, 21.852], [7.085, 10.344, 16.227], [8.83, 3.715, 22.336], [8.823, 5.09, 23.803], [1.774, 9.152, 20.221], [6.998, 9.205, 17.986], [8.832, 10.337, 23.813], [5.327, 10.338, 23.816], [5.324, 8.968, 22.343], [3.51, 4.913, 19.723], [3.573, 10.375, 21.859], [7.043, 9.217, 14.612], [0.079, 2.6, 22.054], [3.57, 6.378, 23.437], [1.827, 3.717, 22.34], [0.232, 4.952, 19.473], [0.078, 10.377, 21.855], [0.073, 7.851, 22.047], [5.33, 2.28, 23.862], [1.819, 7.53, 23.866], [8.842, 4.359, 20.17], [5.383, 9.489, 20.145], [5.07, 6.343, 19.864], [3.578, 1.13, 23.443], [1.623, 0.984, 19.191], [4.995, 6.857, 16.999], [4.251, 8.439, 15.104], [1.829, 2.28, 23.87], [5.324, 7.527, 23.865], [0.237, 4.084, 17.789], [9.02, 9.416, 16.141], [7.072, 6.38, 23.432], [6.872, 4.263, 18.011], [7.069, 5.126, 21.847], [5.453, 7.867, 18.708], [8.825, 8.968, 22.339], [0.079, 1.129, 23.443], [3.365, 10.338, 13.672], [2.542, 6.58, 15.552], [8.718, 7.961, 14.584], [7.081, 2.601, 22.049], [8.82, 7.53, 23.864], [5.488, 3.281, 16.047], [0.009, 9.316, 18.171], [1.822, 8.968, 22.34], [3.572, 7.851, 22.053], [5.403, 3.722, 20.16], [1.835, 3.827, 20.256], [1.823, 5.088, 23.813], [8.828, 2.28, 23.87], [8.733, 9.131, 20.083], [0.072, 6.382, 23.436], [2.346, 3.015, 16.175], [0.18, 3.619, 15.792], [6.705, 5.231, 16.154], [1.61, 7.937, 18.387], [2.054, 6.203, 19.364], [8.164, 9.105, 11.71], [8.359, 4.106, 15.426], [0.059, 6.988, 14.702], [8.096, 6.95, 16.275], [1.416, 4.672, 14.185], [10.192, 6.741, 18.555], [0.433, 3.306, 12.155], [3.79, 3.851, 14.956], [2.594, 10.323, 16.188], [9.494, 9.411, 13.321], [10.02, 0.558, 14.669], [7.909, 1.365, 15.222], [7.36, 6.919, 18.93], [5.92, 0.973, 13.325], [9.653, 4.945, 12.094]]}, "structure_after_r2SCAN": {"cell_angstrom": [10.5, 10.5, 29.0], "elements": "O Si O O O Si Si Si Si O O Si O O O O Si O O O O O O Si O Si O O O O O Si O O O O Si O O Si O O Si O Si Si O O O Si Si Si Si O Si Si O Si O O O Si Si O O O O O O O O O O Hf O O O Hf Hf Hf O O O Hf O O O O Hf Hf Hf Hf O Hf Hf O O O O O Hf Hf O O O Hf Hf Hf O O O O O O O Hf O O O O O O O Hf O O Hf Hf Hf O O Hf O O O O Hf O O O O O O Hf O Lu Lu Lu O Lu O O O O O Lu Lu O O Lu O O Lu O", "tags": "10011101111111000001100011010111011110101011100001010001110100000111000122221112212121111111212211222121222122221112111221121212211122112211221211111111111111111111", "positions_angstrom": [[4.596, 0.54, 11.411], [4.524, 10.298, 5.793], [1.972, 4.996, 6.339], [3.175, 0.279, 9.417], [1.448, 3.947, 10.411], [3.691, 9.751, 14.98], [3.104, 3.962, 6.91], [1.378, 6.102, 14.193], [4.756, 9.333, 11.321], [9.73, 1.974, 10.993], [9.151, 6.999, 10.373], [2.543, 1.189, 13.18], [5.079, 0.066, 15.236], [7.365, 2.529, 9.91], [4.598, 0.019, 7.431], [3.506, 0.895, 5.13], [0.924, 6.164, 6.805], [7.426, 4.479, 6.186], [9.435, 8.549, 8.503], [3.84, 2.943, 10.27], [7.486, 0.713, 11.904], [1.912, 10.171, 6.735], [0.801, 6.593, 8.374], [9.848, 1.529, 6.138], [1.137, 1.426, 13.847], [8.54, 5.889, 11.493], [3.828, 8.836, 5.569], [9.444, 2.421, 13.793], [4.62, 3.964, 6.242], [1.993, 6.728, 12.82], [3.179, 5.847, 10.622], [10.401, 7.472, 9.415], [3.237, 8.404, 8.088], [6.729, 2.996, 13.377], [5.943, 9.104, 12.327], [4.921, 5.532, 14.647], [3.439, 1.402, 10.554], [7.57, 10.186, 7.387], [7.966, 6.942, 12.613], [2.565, 8.672, 6.613], [3.743, 2.233, 13.535], [9.697, 3.078, 6.544], [7.943, 2.673, 14.342], [3.829, 3.97, 17.755], [4.141, 6.723, 15.404], [2.15, 1.126, 6.013], [9.974, 0.565, 7.451], [9.91, 5.659, 6.421], [6.497, 2.114, 6.774], [2.898, 4.345, 9.94], [7.138, 0.727, 6.203], [8.288, 1.452, 10.707], [8.919, 4.444, 6.892], [8.658, 4.427, 8.511], [4.135, 9.626, 8.716], [7.348, 4.082, 9.422], [5.27, 9.155, 9.751], [2.414, 7.131, 11.299], [6.092, 4.233, 8.389], [2.184, 1.387, 11.589], [2.488, 2.455, 6.909], [8.942, 10.105, 8.269], [6.124, 3.7, 6.845], [1.508, 7.546, 6.131], [8.492, 1.073, 5.358], [7.339, 5.13, 10.657], [8.529, 0.034, 9.788], [1.098, 7.769, 10.511], [3.309, 4.565, 8.375], [6.03, 0.002, 5.257], [0.724, 1.404, 5.28], [3.452, 8.394, 11.404], [3.452, 2.276, 21.916], [5.202, 3.393, 22.197], [-0.044, 4.803, 21.715], [5.196, 4.764, 23.666], [3.506, 8.549, 18.26], [7.181, -0.217, 19.544], [6.889, 4.814, 19.635], [6.955, 0.81, 23.307], [6.953, 10.053, 21.725], [3.822, 1.043, 18.276], [1.701, 10.013, 23.679], [5.274, 2.514, 17.794], [6.95, 7.527, 21.908], [6.55, 0.863, 17.916], [8.793, 0.882, 19.609], [-0.008, 1.24, 16.384], [10.334, -0.327, 19.635], [3.312, 10.069, 19.554], [8.736, 7.691, 17.845], [1.83, 1.123, 17.104], [3.441, 4.804, 21.716], [6.951, 10.004, 16.085], [8.706, 3.391, 22.2], [8.699, 4.766, 23.667], [1.653, 8.838, 20.092], [6.921, 8.904, 17.878], [8.708, 10.014, 23.677], [5.203, 10.014, 23.68], [5.2, 8.644, 22.207], [3.405, 4.57, 19.559], [3.45, 10.052, 21.723], [6.774, 8.483, 14.894], [-0.045, 2.276, 21.918], [3.446, 6.055, 23.301], [1.703, 3.394, 22.204], [0.11, 4.644, 19.398], [-0.046, 10.054, 21.719], [-0.051, 7.528, 21.911], [5.206, 1.956, 23.726], [1.695, 7.207, 23.73], [8.706, 4.02, 20.054], [5.265, 9.186, 20.018], [4.942, 6.026, 19.702], [3.454, 0.807, 23.307], [1.492, 0.653, 19.065], [4.945, 6.715, 16.826], [3.989, 8.192, 14.818], [1.705, 1.956, 23.734], [5.201, 7.204, 23.729], [0.093, 3.834, 17.695], [8.906, 9.269, 15.942], [6.948, 6.057, 23.296], [6.741, 3.964, 17.879], [6.945, 4.802, 21.711], [5.35, 7.579, 18.597], [8.701, 8.644, 22.203], [-0.045, 0.805, 23.307], [3.164, 10.216, 13.503], [2.551, 6.204, 15.448], [8.61, 7.717, 14.52], [6.957, 2.278, 21.913], [8.696, 7.206, 23.728], [5.389, 2.965, 15.875], [-0.108, 8.998, 18.012], [1.699, 8.644, 22.204], [3.448, 7.527, 21.917], [5.268, 3.393, 20.014], [1.733, 3.489, 20.114], [1.699, 4.764, 23.677], [8.704, 1.957, 23.734], [8.616, 8.824, 19.964], [-0.051, 6.058, 23.3], [2.171, 2.74, 16.136], [0.065, 3.346, 15.707], [6.649, 4.996, 16.05], [1.512, 7.61, 18.278], [1.963, 5.874, 19.244], [7.949, 9.037, 11.621], [8.272, 3.769, 15.479], [0.043, 6.84, 14.668], [8.201, 6.584, 16.224], [1.296, 4.466, 14.08], [10.077, 6.461, 18.592], [0.375, 3.249, 12.108], [3.608, 3.762, 15.062], [2.518, 10.085, 16.035], [9.223, 9.246, 13.235], [9.847, 0.36, 14.525], [7.634, 1.079, 14.879], [7.245, 6.608, 18.833], [5.769, 1.135, 13.291], [9.618, 4.913, 12.074]]}, "run_times": ["melt and quench of 2 cells with the learned potential PET-MAD, 64 runs (164 atoms): 2,737 to 4,659 s each on 4 vCPUs (AMD EPYC, Intel Xeon).", "r²SCAN relaxation, 128 runs (164 atoms): 130 to 1,307 s each on 16 vCPUs (AMD EPYC, Intel Xeon).", "HSE06 single point, 4 runs (164 atoms): 473 to 563 s each on 16 vCPUs (AMD EPYC)."]}